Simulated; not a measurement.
{"material": "Al0.75Sc0.25N with La on 8.33% of the cation sites, as a (0001) film at +3% biaxial strain", "series": ["Wurtzites with 4 La on cation sites, in a cell of 48 formula units, as a film at +3% strain: the host changes", "Al0.75Sc0.25N with 4 X on cation sites, in a cell of 48 formula units, as a film at +3% strain: the element X changes", "Al0.75Sc0.25N with 4 La on cation sites, in a cell of 48 formula units, as a film: the strain changes", "Al0.75Sc0.25N with n La on cation sites, in a cell of 48 formula units, as a film at +3% strain: the number n changes"], "method": "Plane-wave PAW DFT in our DFT code, with static nuclei, in a neutral periodic cell of 48 formula units, Al32Sc12La4N48. Structures were searched with the learned potential PET-MAD, which also proposed the steps, and relaxed on r²SCAN+rVV10's forces at the k-point (¼, ¼, ¼). Values in r²SCAN, PBEsol and LDA are each relaxed again in that functional, on its own lattice, and HSE06's are single points on the r²SCAN+rVV10 structures. Energies, gaps and charges are taken on four k-points that include Γ, after a search for lower electronic states, which also tries spin in the main method, and in the others if the gap is narrow. A gap is between the last filled and the first empty level there, a defect's included. The smooth cutoff is centred at 570 eV, or 510 eV in HSE06. The film is a bulk cell with no surfaces, whose plane is held at this strain from the same composition's stress-free wurtzite phase (positive is tensile). Its height is free. The cations are in one fixed quasi-random arrangement. Coordinations are Hoppe's effective ones, with their weighted bond lengths. The layered structure is the wurtzite's own cell, relaxed with each column's mean buckling held at zero, so it needn't be a minimum. Two cells' levels are lined up by the mean electrostatic potential at their N atoms. There is no vibrational, surface or interface energy.", "known_errors": ["The checks against measurements give mean differences, for r²SCAN+rVV10 unless another method is named. Our marks were set beforehand. A value's is in brackets, and changes between compositions or stresses have to be within 50% of their size, with 80% going the right way.", "The lattice constant a, against AlScN and GaScN films: 0.8% off on 13 values (mark 1%); the changes are 31% off; 9 of 9 go the right way. This met our marks.", "The ratio c/a, against AlScN, AlBN, GaScN and ZnMgO films: 0.9% off on 20 values (mark 1.5%); the changes are 33% off; 12 of 12 go the right way. This met our marks.", "The HSE06 gap, against AlScN, AlBN, AlYN and ZnMgO films: 12% off on 13 values (mark 10%); the changes are 39% off; 7 of 8 go the right way. This missed our marks.", "The dopant's share past which rock salt is lower than wurtzite, against where it first appears in films: 33% off on 4 values (mark 25%). This missed our marks. It's 49% against 35 to 40% in AlScN, 37% against 58% in ZnMgO, and 19% against 30% in AlCrN.", "Other dopants weren't checked, nor the effects of vacancies or strain.", "VASP's r²SCAN+rVV10 differs by 1% on 7 energies (of 339 meV per formula unit on average).", "In undoped crystals, on 33 energies (of 350 meV per formula unit on average), the differences from the RPA are 3% for r²SCAN+rVV10, 5% for r²SCAN, 9% for PBEsol, 6% for LDA and 4% for HSE06.", "A doped cell's stress-free phases are searched twice, the second time harder. So a lower form may remain.", "Another quasi-random arrangement of the dopants changed 36 energies between phases by 5% on average, and 27 meV per formula unit at most."], "energy_over_the_wurtzite_phase_meV_per_formula_unit": {"layered hexagonal (held flat)": {"r²SCAN+rVV10": 176.5, "r²SCAN": 183.5, "PBEsol": 135.9, "LDA": 135.4, "HSE06": 173.9, "methods_agree_on_the_sign": "yes"}}, "lowest_of_these": {"r²SCAN+rVV10": "wurtzite", "r²SCAN": "wurtzite", "PBEsol": "wurtzite", "LDA": "wurtzite", "HSE06": "wurtzite"}, "changes": {"from": "Al0.75Sc0.25N with La on 8.33% of the cation sites, as a (0001) film at 0% biaxial strain", "the layered hexagonal (held flat) phase's energy over the wurtzite phase's, in meV per formula unit": {"r²SCAN+rVV10": -166.0, "r²SCAN": -162.7, "PBEsol": -159.7, "LDA": -164.6, "HSE06": -163.0, "methods_agree_on_the_sign": "yes"}, "the wurtzite phase's gap, in eV": {"r²SCAN+rVV10": -0.18, "r²SCAN": -0.18, "PBEsol": -0.18, "LDA": -0.17, "HSE06": -0.19, "methods_agree_on_the_sign": "yes"}, "the wurtzite phase's last filled and first empty levels, in eV": {"HSE06": [0.07, -0.12]}}, "phases": {"wurtzite": {"search": "PET-MAD relaxed 17 starts, of which 17 kept this phase, and r²SCAN+rVV10 refined 1.", "r²SCAN+rVV10": {"a_A": 3.391, "c_A": 4.925, "c_over_a": 1.453, "mean_u": 0.4088, "least_and_most_buckling_of_a_column_A": [0.12, 0.59], "volume_per_cation_site_A3": 24.52, "by_element": {"Al": {"coordination": 3.9, "bond_A": 1.935, "bader_charge_e": 2.48}, "La": {"coordination": 4.2, "bond_A": 2.361, "bader_charge_e": 1.81}, "Sc": {"coordination": 4.1, "bond_A": 2.124, "bader_charge_e": 1.89}, "N": {"coordination": 3.6, "bond_A": 1.977, "bader_charge_e": -2.28}}, "mean_stress_in_the_plane_GPa": 7.6}, "r²SCAN": {"a_A": 3.395, "c_A": 4.942}, "PBEsol": {"a_A": 3.396, "c_A": 4.886}, "LDA": {"a_A": 3.37, "c_A": 4.836}, "gap_eV": {"r²SCAN+rVV10": 2.76, "r²SCAN": 2.79, "PBEsol": 2.37, "LDA": 2.32, "HSE06": 3.58}}, "layered hexagonal (held flat)": {"r²SCAN+rVV10": {"a_A": 3.391, "c_A": 4.525, "c_over_a": 1.335, "mean_u": 0.5, "least_and_most_buckling_of_a_column_A": [0.0, 0.0], "volume_per_cation_site_A3": 22.53, "by_element": {"Al": {"coordination": 3.9, "bond_A": 1.922, "bader_charge_e": 2.5}, "La": {"coordination": 4.6, "bond_A": 2.309, "bader_charge_e": 1.75}, "Sc": {"coordination": 4.4, "bond_A": 2.089, "bader_charge_e": 1.87}, "N": {"coordination": 3.7, "bond_A": 1.963, "bader_charge_e": -2.28}}, "mean_stress_in_the_plane_GPa": -9.1}, "r²SCAN": {"a_A": 3.395, "c_A": 4.541}, "PBEsol": {"a_A": 3.396, "c_A": 4.493}, "LDA": {"a_A": 3.37, "c_A": 4.447}, "gap_eV": {"r²SCAN+rVV10": 1.81, "r²SCAN": 1.85, "PBEsol": 1.43, "LDA": 1.38, "HSE06": 2.52}, "last_filled_and_first_empty_levels'_shifts_from_the_wurtzite_phase_eV": {"HSE06": [0.72, -0.33]}}}, "r²SCAN+rVV10_structure_of_the_wurtzite_phase": {"cell_A": [[10.172, 0.0, 0.0], [0.0, 11.745, 0.0], [0.0, 0.0, 9.85]], "fractional_positions": {"Al": "0.0001 0.0021 0.0032; 0.1609 0.2432 0.0191; 0.9996 0.1548 0.2556; 0.1645 0.4015 0.2513; 0.9936 0.9960 0.5019; 0.1542 0.2414 0.4959; 0.9963 0.1469 0.7515; 0.0028 0.4902 0.0278; 0.1627 0.9261 0.2557; 0.9984 0.5010 0.5016; 0.1592 0.7573 0.5207; 0.9890 0.6720 0.7487; 0.1588 0.9215 0.7488; 0.3363 0.1719 0.2668; 0.5055 0.4053 0.2721; 0.5117 0.2418 0.5053; 0.3308 0.4933 0.0278; 0.5018 0.7638 0.0001; 0.5088 0.9269 0.2563; 0.5074 0.7611 0.5036; 0.4998 0.9175 0.7487; 0.8427 0.2365 0.0165; 0.6652 0.1602 0.2568; 0.6718 0.9972 0.5078; 0.8352 0.2295 0.4969; 0.6754 0.1544 0.7489; 0.8299 0.7652 0.9945; 0.8274 0.9287 0.2535; 0.6714 0.5076 0.4972; 0.8334 0.7573 0.5141; 0.6687 0.6888 0.7457; 0.8390 0.9181 0.7514", "La": "0.1759 0.4098 0.7577; 0.0036 0.6837 0.2457; 0.8338 0.4009 0.7442; 0.6577 0.5098 0.9889", "Sc": "0.1659 0.7551 0.9701; 0.3233 0.0021 0.0062; 0.4940 0.2487 0.9880; 0.3325 0.9920 0.4803; 0.3289 0.1556 0.7291; 0.4996 0.4192 0.7150; 0.3391 0.6842 0.2342; 0.3291 0.5048 0.4673; 0.3458 0.6742 0.7373; 0.6708 0.9985 0.9873; 0.8337 0.4020 0.2502; 0.6637 0.6807 0.2526", "N": "0.9994 0.9988 0.1983; 0.1659 0.2370 0.2130; 0.9979 0.1548 0.4441; 0.1508 0.4046 0.4540; 0.9976 0.9919 0.6937; 0.1452 0.2210 0.6840; 0.0016 0.1637 0.9517; 0.1667 0.4131 0.0033; 0.0098 0.4860 0.2199; 0.1887 0.7845 0.1759; 0.9979 0.6724 0.4826; 0.1446 0.9091 0.4474; 0.0019 0.5213 0.6932; 0.1541 0.7582 0.7203; 0.9802 0.6561 0.9581; 0.1522 0.9306 0.9382; 0.3344 0.0086 0.2317; 0.5021 0.2476 0.2122; 0.3359 0.1779 0.4629; 0.5164 0.4063 0.4678; 0.3307 0.9806 0.6959; 0.5192 0.2353 0.6994; 0.3138 0.1717 0.9470; 0.4619 0.4138 0.9336; 0.3386 0.4857 0.2283; 0.5031 0.7757 0.1930; 0.3306 0.6948 0.4594; 0.5201 0.9160 0.4478; 0.3426 0.5146 0.6706; 0.5152 0.7658 0.6931; 0.3508 0.6561 0.9691; 0.4900 0.9159 0.9410; 0.6649 0.0059 0.2017; 0.8337 0.2236 0.2091; 0.6675 0.1575 0.4501; 0.8331 0.4101 0.4729; 0.6679 0.9938 0.7069; 0.8372 0.2078 0.6847; 0.6840 0.1738 0.9420; 0.8567 0.3970 0.9969; 0.6543 0.4980 0.2308; 0.8152 0.7801 0.1852; 0.6718 0.6752 0.4619; 0.8318 0.9180 0.4501; 0.6576 0.5299 0.7000; 0.8336 0.7604 0.7048; 0.6655 0.7053 0.9416; 0.8511 0.9199 0.9421"}}, "run_times": ["one phase's search with PET-MAD, and its r²SCAN+rVV10 relaxations in our DFT code, 2 runs (96 atoms): 236 to 328 s each on 4 vCPUs (AMD EPYC).", "one phase's r²SCAN+rVV10 relaxations in our DFT code as a clamped film, with starts and steps from PET-MAD (96 atoms): 91 s on 8 vCPUs (AMD EPYC).", "one route's r²SCAN+rVV10 relaxations and elastic bands in our DFT code, with starts and steps from PET-MAD (96 atoms): 753 s on 8 vCPUs (AMD EPYC).", "r²SCAN+rVV10 single points in our DFT code, with a search for lower electronic states and Bader charges (96 atoms): 611 s on 8 vCPUs (Intel Xeon).", "the phases, bands and saddle relaxed again in r²SCAN, in our DFT code, with steps from PET-MAD (96 atoms): 1,242 s on 8 vCPUs (Intel Xeon).", "r²SCAN single points in our DFT code, with a search for lower electronic states (96 atoms): 287 s on 8 vCPUs (Intel Xeon).", "the phases, bands and saddle relaxed again in PBEsol, in our DFT code, with steps from PET-MAD (96 atoms): 576 s on 8 vCPUs (Intel Xeon).", "PBEsol single points in our DFT code, with a search for lower electronic states (96 atoms): 51 s on 8 vCPUs (AMD EPYC).", "the phases, bands and saddle relaxed again in LDA, in our DFT code, with steps from PET-MAD (96 atoms): 625 s on 8 vCPUs (Intel Xeon).", "LDA single points in our DFT code, with a search for lower electronic states (96 atoms): 81 s on 8 vCPUs (Intel Xeon).", "HSE06 single points in our DFT code, with a search for lower electronic states (96 atoms): 719 s on 16 vCPUs (Intel Xeon)."]}